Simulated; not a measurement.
{"material": "amorphous SiO₂/largely crystalline HfO₂ with an oxide layer of 75% Sc and 25% P", "family": "dipole layers between amorphous silica and largely crystalline hafnia", "design": {"dopant": "P", "codopant": "Sc", "share": 75}, "added_cations_1e14_per_cm2": {"P": 1.81, "Sc": 5.44}, "method": "Learned potentials made this structure. NEP89 quenched the two films, and PET-MAD relaxed them, and then, with every mass set to 25 u, melted the middle of the stack at 5000 K, held it at 3200 K for 4.5 ps, cooled it to 1400 K in 9 ps and then to 100 K, and relaxed it. r²SCAN at 500 eV (PAW, Γ point, dipole correction) then relaxed it for up to 12 steps, towards 0.12 eV/Å. Atoms tagged 0 stayed where the potentials put them, and those tagged 2 moved as one body. The undoped stacks' and crystalline oxides' values were calculated beforehand in the DFT code, with the same PAW files. A threshold shift is the vacuum step of a blank, which is the same stack with a layer of HfO₂, less this stack's. In trials with P alone, no chain of bonds joined the silica to the hafnia in 3 of 16 cells. The shift of such a cell is that of two separate faces with the oxide between them, and not of a bonded gate stack.", "check_against_measurements": "This method missed its check: for six elements, differences between mean shifts were 0.32 V off, where 0.25 was allowed and predicting no change gives 0.44. That supports a large change's direction, and not its size. The other quantities are unchecked. No measured shift was compared for P. Measured with Sc alone, in other stacks: −0.05 V for a whole film of its oxide, with fixed charge taken out (Adachi et al., ECS Transactions 11(4), 157, 2007).", "limits": "There is no silicon channel, gate metal or fixed charge, and the layer was put at the interface by hand. The potentials have no explicit long-range electrostatics. PET-MAD's energies favour large dipoles more than r²SCAN's do, so it probably exaggerates differences between layers. The slab's free faces can set its gap. The melt's height is fixed by an assumed volume for each oxide, which the added thickness mostly repeats.", "note": "This is one small glass. Its step scatters from glass to glass by 0.6 to 1.2 V, depending on the layer, so only the mean of many is a prediction. A state's shares are as the DFT code divides it among the atoms, and another division would give other shares.", "zero_of_the_shifts": "The blank only adds HfO₂ to HfO₂, which should shift nothing, yet its vacuum step lies 0.26 ± 0.05 V from that of the stack with no layer, for an unknown cause. So the zero of these shifts is unsure by about that much, and those from the blank were mostly more negative than the measured ones. This layer's mean shift is negative from the blank and positive from the stack with no layer, so the calculation doesn't show which way it moves a threshold.", "threshold_shift_of_all_cells_V": {"mean": -0.219, "standard_error": 0.077, "cells": 128, "mean_from_the_stack_with_no_layer": 0.046}, "r2SCAN": {"vacuum_step_hafnia_less_silica_eV": -0.523, "slab_gap_eV": 4.036, "highest_filled_state_shares": {"Si": 0.0, "O": 0.95, "Hf": 0.05, "Sc": 0.0, "P": 0.0}, "lowest_empty_state_shares": {"Si": 0.0, "O": 0.44, "Hf": 0.51, "Sc": 0.05, "P": 0.0}, "threshold_shift_V": -0.881, "largest_force_left_eV_per_angstrom": 0.177, "dopants": {"P": {"effective_coordination_number": 3.95, "oxygen_bond_angstrom": 1.541, "share_of_its_oxygens_on_Si": 0.25, "share_of_its_oxygens_on_Hf": 0.25}, "Sc": {"effective_coordination_number": 4.95, "oxygen_bond_angstrom": 2.075, "share_of_its_oxygens_on_Si": 0.18, "share_of_its_oxygens_on_Hf": 0.59}}, "Si_O_Si_bridges": 45, "oxygens_on_one_Si": 6, "O_O_bonds": 0}, "structure_from_the_learned_potentials": {"cell_angstrom": [10.5, 10.5, 29.0], "elements": "Si O Si O O Si Si O Si O O O O Si O Si O O O O Si O Si O O Si Si Si O O O O Si O O Si O O O Si O O O Si O Si O O O O O O O Si Si O O O O O O O Si Si Si O Si O O Si O O O Hf O O O Hf Hf O Hf O O O O O O O O O O Hf O O O Hf O O O Hf O O O O O Hf O O O Hf O Hf O Hf Hf O Hf O O O O O Hf Hf O Hf Hf O O O Hf O Hf Hf O O Hf O O O Hf O Hf Hf O O O O O O Sc O O Sc P Sc O Sc O O Sc O O O P Sc", "tags": "0000110001101111111110100001111010101101010011010100110011100000000011001221112122121221222111111121221122212212212212111222111122122112212221111111111111111111111111", "positions_angstrom": [[4.75, 7.036, 8.61], [2.42, 5.132, 5.864], [0.911, 1.338, 6.129], [9.968, 1.146, 5.36], [8.451, 0.348, 12.021], [7.298, 5.601, 9.306], [4.015, 5.354, 6.242], [6.361, 6.863, 8.82], [9.177, 10.267, 5.793], [10.277, 8.075, 9.873], [5.979, 0.349, 12.684], [8.077, 5.046, 7.963], [1.738, 3.892, 12.767], [3.618, 2.394, 10.207], [6.362, 4.452, 10.03], [0.333, 8.237, 11.42], [4.112, 7.291, 10.072], [9.868, 7.298, 12.292], [4.322, 1.319, 9.176], [2.176, 8.791, 9.296], [1.873, 4.643, 9.365], [4.184, 5.686, 7.851], [3.048, 8.406, 10.642], [8.884, 2.545, 8.075], [4.571, 6.675, 5.454], [6.017, 2.934, 6.217], [1.333, 4.062, 6.458], [7.038, 0.986, 11.533], [1.861, 7.712, 11.58], [7.875, 6.009, 13.174], [2.476, 1.674, 11.058], [9.097, 10.41, 7.433], [0.423, 3.583, 11.823], [2.568, 8.235, 5.473], [4.831, 2.592, 11.322], [8.727, 3.839, 7.102], [0.304, 9.816, 11.81], [6.741, 0.761, 9.94], [7.56, 3.459, 6.012], [8.965, 5.993, 11.996], [10.188, 4.301, 6.465], [7.3, 2.582, 11.696], [1.618, 2.688, 5.623], [0.97, 7.788, 8.826], [1.492, 6.213, 9.089], [9.952, 0.616, 11.43], [4.386, 8.223, 7.55], [10.36, 2.052, 12.155], [6.209, 0.022, 7.469], [9.812, 0.815, 9.861], [0.701, 8.116, 7.291], [10.209, 9.089, 5.273], [0.715, 3.978, 10.308], [6.074, 3.628, 11.394], [6.171, 10.5, 5.839], [0.667, 1.459, 7.729], [8.346, 6.016, 10.489], [5.877, 4.521, 12.706], [3.739, 9.565, 11.456], [5.818, 1.536, 5.378], [7.659, 10.104, 5.263], [1.819, 3.884, 7.98], [4.148, 8.184, 5.927], [5.887, 1.155, 8.579], [1.2, 8.951, 5.987], [4.926, 4.071, 5.825], [9.696, 1.158, 8.319], [5.078, 9.391, 5.338], [9.766, 4.604, 12.277], [7.013, 4.799, 13.836], [1.77, 10.483, 5.999], [5.759, 2.565, 7.788], [1.279, 7.793, 20.054], [4.242, 2.549, 23.312], [0.242, 9.552, 21.724], [7.088, 5.632, 17.701], [3.897, 2.584, 18.721], [1.338, 9.519, 19.004], [6.908, 7.798, 22.21], [8.268, 7.986, 16.124], [4.245, 6.047, 23.311], [3.099, 0.799, 23.734], [7.139, 1.067, 20.097], [5.541, 7.797, 23.682], [9.368, 4.818, 16.447], [0.244, 6.051, 21.724], [5.492, 9.551, 21.726], [8.404, 9.971, 18.295], [0.289, 4.298, 23.679], [8.018, 2.548, 21.921], [8.02, 6.049, 21.919], [0.545, 6.001, 19.572], [6.0, 8.518, 17.693], [7.775, 2.774, 18.201], [1.208, 6.107, 17.632], [4.326, 9.26, 16.827], [1.696, 4.381, 20.058], [3.073, 0.442, 16.494], [8.348, 4.299, 23.732], [7.721, 5.944, 19.525], [5.49, 2.55, 21.725], [3.1, 7.8, 23.733], [2.942, 8.617, 15.322], [0.415, 10.01, 17.306], [0.239, 2.548, 21.721], [9.494, 2.548, 23.309], [3.098, 4.299, 23.737], [2.154, 0.428, 13.84], [5.54, 4.298, 23.681], [9.497, 9.548, 23.312], [5.628, 2.924, 16.914], [9.493, 6.048, 23.309], [0.292, 0.8, 23.681], [3.778, 2.282, 16.439], [1.657, 4.299, 22.208], [2.77, 9.55, 21.922], [9.711, 6.77, 16.687], [5.493, 6.048, 21.724], [2.87, 8.775, 18.1], [9.406, 6.935, 18.681], [9.1, 1.923, 16.209], [8.351, 0.801, 23.736], [4.244, 9.549, 23.311], [6.907, 0.799, 22.211], [6.402, 5.324, 15.217], [6.791, 9.619, 19.2], [2.394, 6.836, 16.119], [7.051, 7.756, 20.082], [2.768, 2.55, 21.923], [2.771, 6.048, 21.922], [1.978, 2.593, 19.247], [5.54, 0.8, 23.683], [1.657, 0.798, 22.207], [1.442, 9.962, 15.379], [3.109, 3.238, 14.751], [8.019, 9.549, 21.928], [1.659, 7.799, 22.208], [0.611, 7.827, 15.69], [8.35, 7.796, 23.736], [0.291, 7.8, 23.68], [6.906, 4.299, 22.208], [9.395, 4.697, 19.839], [5.864, 2.26, 18.91], [8.804, 2.775, 19.864], [0.551, 3.148, 14.789], [7.829, 3.478, 14.329], [1.958, 2.958, 17.22], [4.345, 7.004, 16.515], [1.861, 5.353, 14.82], [5.527, 9.528, 14.951], [3.465, 0.689, 12.516], [7.435, 0.595, 14.768], [4.961, 1.432, 14.62], [8.911, 10.117, 16.415], [1.81, 3.902, 14.33], [7.428, 3.826, 16.443], [6.925, 4.102, 20.111], [10.452, 3.162, 16.852], [3.265, 3.991, 9.931], [10.072, 0.009, 14.738], [9.178, 1.787, 14.282], [1.828, 0.702, 19.964], [5.408, 0.392, 18.202], [10.451, 2.416, 18.789], [5.995, 0.346, 14.343], [6.39, 6.984, 16.418]]}, "structure_after_r2SCAN": {"cell_angstrom": [10.5, 10.5, 29.0], "elements": "Si O Si O O Si Si O Si O O O O Si O Si O O O O Si O Si O O Si Si Si O O O O Si O O Si O O O Si O O O Si O Si O O O O O O O Si Si O O O O O O O Si Si Si O Si O O Si O O O Hf O O O Hf Hf O Hf O O O O O O O O O O Hf O O O Hf O O O Hf O O O O O Hf O O O Hf O Hf O Hf Hf O Hf O O O O O Hf Hf O Hf Hf O O O Hf O Hf Hf O O Hf O O O Hf O Hf Hf O O O O O O Sc O O Sc P Sc O Sc O O Sc O O O P Sc", "tags": "0000110001101111111110100001111010101101010011010100110011100000000011001221112122121221222111111121221122212212212212111222111122122112212221111111111111111111111111", "positions_angstrom": [[4.75, 7.036, 8.61], [2.42, 5.132, 5.864], [0.911, 1.338, 6.129], [9.968, 1.146, 5.36], [8.44, 0.416, 11.971], [7.313, 5.617, 9.29], [4.015, 5.354, 6.242], [6.361, 6.863, 8.82], [9.177, 10.267, 5.793], [10.281, 8.106, 9.862], [5.99, 0.257, 12.49], [8.077, 5.046, 7.963], [1.574, 4.134, 12.765], [3.616, 2.416, 10.174], [6.455, 4.434, 10.048], [0.322, 8.279, 11.41], [4.118, 7.335, 10.068], [9.884, 7.311, 12.28], [4.325, 1.303, 9.175], [2.174, 8.805, 9.278], [1.866, 4.664, 9.359], [4.184, 5.686, 7.851], [3.034, 8.442, 10.635], [8.884, 2.545, 8.075], [4.571, 6.675, 5.454], [6.017, 2.934, 6.217], [1.333, 4.062, 6.458], [7.037, 1.048, 11.508], [1.844, 7.734, 11.558], [7.683, 6.294, 12.969], [2.421, 1.755, 10.983], [9.097, 10.41, 7.433], [0.304, 3.705, 11.805], [2.568, 8.235, 5.473], [4.834, 2.627, 11.272], [8.727, 3.839, 7.102], [0.265, 9.851, 11.815], [6.81, 0.919, 9.902], [7.56, 3.459, 6.012], [8.883, 6.099, 11.929], [10.188, 4.301, 6.465], [7.213, 2.638, 11.917], [1.618, 2.688, 5.623], [0.97, 7.788, 8.826], [1.514, 6.232, 9.053], [9.951, 0.69, 11.448], [4.386, 8.223, 7.55], [10.281, 2.176, 12.097], [6.209, 0.022, 7.469], [9.838, 0.832, 9.859], [0.701, 8.116, 7.291], [10.209, 9.089, 5.273], [0.666, 4.096, 10.304], [6.024, 3.697, 11.425], [6.171, 10.5, 5.839], [0.667, 1.459, 7.729], [8.386, 6.13, 10.389], [5.657, 4.749, 12.575], [3.644, 9.62, 11.479], [5.818, 1.536, 5.378], [7.659, 10.104, 5.263], [1.819, 3.884, 7.98], [4.148, 8.184, 5.927], [5.887, 1.155, 8.579], [1.2, 8.951, 5.987], [4.926, 4.071, 5.825], [9.696, 1.158, 8.319], [5.078, 9.391, 5.338], [9.544, 4.635, 12.24], [6.658, 5.305, 13.732], [1.77, 10.483, 5.999], [5.759, 2.565, 7.788], [0.726, 8.616, 19.958], [3.635, 3.434, 23.196], [-0.365, 10.438, 21.607], [6.54, 6.516, 17.524], [3.334, 3.354, 18.841], [0.895, 10.311, 18.958], [6.301, 8.684, 22.093], [7.91, 8.701, 15.993], [3.638, 6.933, 23.194], [2.492, 1.685, 23.617], [6.549, 1.943, 19.979], [4.934, 8.682, 23.565], [8.912, 5.541, 16.372], [-0.363, 6.936, 21.607], [4.886, 10.437, 21.609], [7.931, 10.826, 18.269], [-0.318, 5.184, 23.562], [7.411, 3.434, 21.804], [7.414, 6.934, 21.802], [-0.037, 6.849, 19.465], [5.631, 9.452, 17.43], [7.272, 3.632, 18.077], [0.778, 6.941, 17.535], [3.774, 9.943, 16.838], [1.112, 5.267, 19.972], [2.465, 1.052, 16.388], [7.742, 5.184, 23.615], [7.146, 6.839, 19.343], [4.883, 3.435, 21.608], [2.494, 8.685, 23.616], [2.576, 9.202, 15.318], [-0.037, 10.395, 17.213], [-0.368, 3.433, 21.604], [8.887, 3.433, 23.192], [2.491, 5.185, 23.62], [1.705, 0.764, 13.649], [4.933, 5.183, 23.564], [8.89, 10.433, 23.195], [5.001, 3.865, 16.925], [8.886, 6.933, 23.192], [-0.315, 1.685, 23.564], [3.253, 2.845, 16.735], [1.05, 5.184, 22.091], [2.164, 10.435, 21.805], [9.338, 7.478, 16.52], [4.886, 6.934, 21.608], [2.632, 9.732, 18.38], [8.875, 7.708, 18.509], [8.722, 2.413, 16.135], [7.744, 1.686, 23.619], [3.637, 10.434, 23.194], [6.3, 1.684, 22.094], [5.987, 6.115, 14.945], [6.248, 10.511, 19.027], [2.026, 7.352, 15.96], [6.483, 8.646, 19.932], [2.161, 3.435, 21.806], [2.164, 6.933, 21.805], [1.386, 3.445, 19.275], [4.934, 1.686, 23.566], [1.05, 1.684, 22.09], [0.961, 10.46, 15.228], [2.786, 3.543, 14.857], [7.412, 10.435, 21.811], [1.052, 8.684, 22.091], [0.276, 8.317, 15.35], [7.743, 8.682, 23.619], [-0.316, 8.686, 23.563], [6.299, 5.184, 22.091], [8.794, 5.559, 19.781], [5.339, 3.234, 18.92], [8.268, 3.647, 19.771], [0.215, 3.667, 14.755], [7.369, 4.045, 14.466], [1.446, 3.642, 17.245], [3.882, 7.698, 16.626], [1.684, 5.75, 14.726], [5.443, 9.469, 14.664], [3.218, 0.755, 12.536], [7.03, 0.953, 14.702], [4.535, 1.227, 14.203], [8.465, 10.765, 16.376], [1.563, 4.268, 14.327], [6.802, 4.729, 16.428], [6.305, 4.976, 19.961], [9.918, 3.809, 16.725], [3.264, 4.022, 9.911], [9.641, 0.588, 14.646], [8.688, 2.304, 14.195], [1.176, 1.554, 19.9], [4.822, 1.351, 17.994], [9.896, 3.276, 18.716], [5.766, 0.34, 14.088], [5.927, 7.882, 16.086]]}, "run_times": ["melt and quench of 2 cells with the learned potential PET-MAD, 64 runs (166 atoms): 2,189 to 5,757 s each on 4 vCPUs (AMD EPYC, Intel Xeon).", "r²SCAN relaxation, 128 runs (166 atoms): 149 to 872 s each on 16 vCPUs (AMD EPYC, Intel Xeon).", "HSE06 single point, 4 runs (166 atoms): 520 to 951 s each on 16 vCPUs (AMD EPYC, Intel Xeon)."]}